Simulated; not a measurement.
{"formula": "SnI2O6F2", "space_group": "P2_1", "property": "band gap under pressure", "method": {"name": "r²SCAN+rVV10, from cells of slightly less and more volume with the shape and atoms relaxed, at 0 K", "program": "dft", "known_error": "In our tests of r²SCAN on nine mostly stiff crystals without moments, the gap's dE/d ln V was on average 1.0 eV from the measured one and its dE/dP 7 meV per GPa, though a soft crystal's error per GPa can be many times that."}, "notes": ["Its molecules, chains or layers are only weakly bound to one another, so the modulus, and any slope per GPa, is rough.", "The slopes leave out spin–orbit coupling, which can change them.", "The remaining notes are on the crystal's structure and ground state.", "The gap in r²SCAN+rVV10 is typically 20 to 30% too narrow, by our tests."], "caution": "Some of these results are doubtful; see the notes after them.", "values": {"gap_slope_with_pressure_meV_per_GPa": 20.8, "gap_slope_with_log_volume_eV": -0.84, "least_direct_gap_slope_with_log_volume_eV": -0.64, "hydrostatic_bulk_modulus_GPa": 40.3}, "structure": {"cell": {"a": 5.421, "b": 9.868, "c": 6.157, "beta": 104.79}, "sites": [["Sn", "2a", 0.1947, 0, 0.289], ["I", "2a", 0.1966, 0.3885, 0.358], ["I", "2a", 0.4115, 0.619, 0.0592], ["O", "2a", 0.0512, 0.8741, 0.4869], ["O", "2a", 0.1393, 0.5667, 0.2856], ["O", "2a", 0.1402, 0.607, 0.8092], ["O", "2a", 0.3463, 0.1349, 0.1058], ["O", "2a", 0.4628, 0.4025, 0.6116], ["O", "2a", 0.4769, 0.4412, 0.1241], ["F", "2a", 0.0978, 0.8634, 0.0479], ["F", "2a", 0.2931, 0.1363, 0.5338]], "relaxed_in": "r²SCAN+rVV10", "starting_structure": "a measured one from the Crystallography Open Database"}, "ground_state": {"method": "r²SCAN+rVV10", "program": "dft", "energy_above_hull_meV_per_atom": 0, "band_gap_eV": 4.01, "band_gap_with_spin_orbit_eV": 3.97, "magnetic_order": "none"}, "notes_on_the_results": {"notes": ["With 2% less and more volume (steps of 0.02 in ln V), and the shape and atoms relaxed, the pressure changes by +0.88 and −0.74 GPa, which is a bulk modulus of 40.3 GPa. Each 1% of volume changes a by 0.21%, b by 0.50% and c by 0.30%, and the angles too.", "The r²SCAN+rVV10 gap changes by +16 meV when squeezed and by −17 meV when stretched, so dE/d ln V is −0.84 eV and dE/dP is 20.8 meV per GPa.", "The least direct gap changes by +12 meV when squeezed and by −14 meV when stretched, so its dE/d ln V is −0.64 eV and its dE/dP is 15.9 meV per GPa.", "A slope of under 1 eV in the volume is within the method's error, so even its sign is unsure."]}, "run_times": {"this_property": ["r²SCAN+rVV10 relaxation in a fixed cell, 7 runs (22 atoms, 126 k-points): from 22 s (1 step) to 79 s (7 steps) on 16 vCPUs (AMD EPYC), summing to 6.6 min.", "r²SCAN+rVV10 single point with band energies, 3 runs (22 atoms, bands at 51 k-points): from 15 s (32 k-points) to 20 s (40 k-points) on 16 vCPUs (AMD EPYC), summing to 50 s.", "Together these used 2.0 vCPU-hours."]}}